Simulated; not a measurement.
{"formula": "AlF3", "space_group": "R-3c", "property": "a dopant's or impurity's charge states, levels and formation energy", "of": {"defect": "interstitial O"}, "series": ["Guests between the atoms in AlF3 (R-3c)", "O between the atoms in different crystals"], "results": {"r²SCAN": {"method": {"name": "r²SCAN supercell at one k-point, searched from several starting structures in PBEsol, corrected for its size, and set against HSE06's band edges, with the energies of the states that are stable or nearly so from a larger supercell of 152 atoms", "program": "VASP 6.6.1 for the supercells and the alignment of the band edges, and our DFT code for the host's permittivities, gap in HSE06 and competing phases, with our own scripts for the search, the relaxations and the size correction", "known_error": "As it's run here, against 10 measured levels of interstitials (all in Si or Ge), this method was 0.08 eV off on average, or 7% of the gap (18% at worst), where guessing mid-gap is 27% off. Any that it didn't find in the gap (2) count as at its edge. That passed our mark. The tests of the method as it's run here weren't blind: the calculation, and our rules for which values count, were refined after results on those cases had been seen, though nothing was fitted to them. Formation energies were checked only for 8 interstitial 3d metals in Si, and were 0.43 eV (16%) from measured ones on average, and mostly too low.", "formation_energies": "They are VASP's, all raised by 0.05 eV, which is our DFT code's difference from it on single points at a charge of 0, each with its own elements. That is because VASP's PAW files here are lighter. At a charge of +1 the shifted energy still lies about 0.11 eV above our DFT code's."}, "values": {"host_band_gap_in_HSE06_eV": 10.52, "stable_charges": [1, 0, -1, -2], "transition_levels": [{"charges": "+1/0", "above_valence_band_eV": 1.97, "below_conduction_band_eV": 8.55}, {"charges": "0/-1", "above_valence_band_eV": 6.03, "below_conduction_band_eV": 4.49}, {"charges": "-1/-2", "above_valence_band_eV": 6.58, "below_conduction_band_eV": 3.93}], "formation_energy_with_fermi_level_at_valence_band_top_eV": {"+2": 2.31, "+1": 2.17, "0": 4.13, "-1": 10.16, "-2": 16.74}, "formation_energy_with_fermi_level_in_mid_gap_eV": 4.13, "growth_for_these_energies": {"favours_the_defect": "most", "chemical_potentials_from_elements_at_0_K_eV": {"O": -1.1}, "in_equilibrium_with": ["O₂ gas at 1000 K and 1 bar"]}, "unpaired_electrons": {"+1": 1, "0": 0, "-1": 1, "-2": 0}, "capture_of_a_carrier": {"charge_before": -1, "captures": "hole", "zero_phonon_line_eV": 6.02, "relaxation_energy_eV": 3.04, "mean_phonon_energy_meV": 54, "huang_rhys_factor": 56.0, "classical_barrier_to_nonradiative_capture_eV": 0.73, "emission_peak_if_radiative_eV": 2.98, "emission_width_at_300_K_eV": 1.08}}, "bader_charges": {"method": "Bader's partition of r²SCAN's density in our DFT code, on VASP's structures and spins, in units of e. They are usually much smaller than formal charges.", "by_the_cell's_charge": {"+1": {"guest": -0.13, "nearest_neighbours": [{"element": "F", "count": 1, "mean_charge": 0.01, "in_the_perfect_crystal": -0.89}]}, "0": {"guest": -0.7, "nearest_neighbours": [{"element": "F", "count": 1, "mean_charge": -0.2, "in_the_perfect_crystal": -0.89}]}, "−1": {"guest": -1.21, "nearest_neighbours": [{"element": "Al", "count": 2, "mean_charge": 2.65, "in_the_perfect_crystal": 2.66}, {"element": "F", "count": 1, "mean_charge": -0.51, "in_the_perfect_crystal": -0.89}]}, "−2": {"guest": -1.67, "nearest_neighbours": [{"element": "Al", "count": 2, "mean_charge": 2.64, "in_the_perfect_crystal": 2.66}]}}}, "second_code": {"method": "Our DFT code repeated the stable states in r²SCAN as single points on VASP's structures and spins, with its own PAW files and its own energies of the elements. It then searched each for a lower electronic state, with the spin free and the atoms held. The structures, the band edges, any change in a larger supercell and any hydrogen-like estimate are taken from the first calculation, so those aren't checked.", "levels_above_valence_band": {"(+1/0)": {"VASP_eV": 1.97, "dft_eV": 2.08, "difference_as_percent_of_the_gap": 1.1}, "(0/−1)": {"VASP_eV": 6.03, "dft_eV": 6.07, "difference_as_percent_of_the_gap": 0.4}, "(−1/−2)": {"VASP_eV": 6.58, "dft_eV": 6.48, "difference_as_percent_of_the_gap": -1.0}}, "formation_energy_from_the_elements_in_mid_gap": {"VASP_eV": 2.98, "dft_eV": 3.03, "difference_as_percent": 1.6}, "search_by_charge": {"+1": "It found no state more than 0.05 eV lower.", "0": "It found no state more than 0.05 eV lower.", "−1": "It found no state more than 0.05 eV lower.", "−2": "It found no state more than 0.05 eV lower."}}, "g0w0": {"method": "Our DFT code ran G₀W₀ from r²SCAN, without spin–orbit coupling, on the host's own cell, with a k-mesh of 3×3×3, and on the defect's closed shells, with the supercell's 64 sites and one k-point. A closed shell's quasiparticle gives the level with the atoms held, and our own code corrects that for the cell's size, taking its charge as a point. VASP's energy of the relaxation that follows is added where an electron leaves, and subtracted where one arrives. A level that takes several electrons at once is the mean of its steps. These levels weren't converged in the cell's size or checked against measurements, and a d or f level can depend strongly on the functional from which G₀W₀ starts.", "host's_gap_eV": 13.68, "levels": {"(+1/0)": {"r²SCAN's_level_as_percent_of_HSE06's_gap": 19, "G₀W₀'s_level_above_its_valence_band_eV": 3.28, "as_percent_of_its_gap": 24, "steps": [{"from_charge": 0, "to_charge": 1, "G₀W₀'s_level_with_the_atoms_held_eV": 2.11, "r²SCAN's_relaxation_energy_eV": 1.18, "change_in_a_larger_supercell_eV": -0.01}]}, "(0/−1)": {"r²SCAN's_level_as_percent_of_HSE06's_gap": 57, "G₀W₀'s_level_above_its_valence_band_eV": 8.0, "as_percent_of_its_gap": 58, "steps": [{"from_charge": 0, "to_charge": -1, "G₀W₀'s_level_with_the_atoms_held_eV": 12.37, "r²SCAN's_relaxation_energy_eV": 4.31, "change_in_a_larger_supercell_eV": -0.06}]}, "(−1/−2)": {"r²SCAN's_level_as_percent_of_HSE06's_gap": 63, "G₀W₀'s_level_above_its_valence_band_eV": 8.7, "as_percent_of_its_gap": 64, "steps": [{"from_charge": -2, "to_charge": -1, "G₀W₀'s_level_with_the_atoms_held_eV": 6.09, "r²SCAN's_relaxation_energy_eV": 2.49, "change_in_a_larger_supercell_eV": 0.12}]}}}}, "HSE06": {"method": {"name": "HSE06 supercell at one k-point, with the atoms relaxed from where r²SCAN left them after a search in PBEsol, and also from where the other hybrid did, and corrected for its size, with r²SCAN's changes of energy in a larger supercell of 152 atoms", "program": "Our DFT code, after the semilocal runs in VASP 6.6.1, with our own scripts for the search, the relaxations and the size correction", "known_error": "As it's run here, against 9 measured levels of interstitials (all in Si or Ge), this method was 0.13 eV off on average, or 12% of the gap (28% at worst), where guessing mid-gap is 26% off. Any that it didn't find in the gap (2) count as at its edge. That missed our pass mark, since it lacked over a fifth of the levels. It gave no value for 1 more. The tests of the method as it's run here weren't blind: the calculation, and our rules for which values count, were refined after results on those cases had been seen, though nothing was fitted to them."}, "values": {"host_band_gap_eV": 10.54, "stable_charges": [1, 0, -1, -2], "transition_levels": [{"charges": "+1/0", "above_valence_band_eV": 1.99, "below_conduction_band_eV": 8.56}, {"charges": "0/-1", "above_valence_band_eV": 6.23, "below_conduction_band_eV": 4.32}, {"charges": "-1/-2", "above_valence_band_eV": 6.34, "below_conduction_band_eV": 4.21}], "capture_of_a_carrier": {"charge_before": -1, "captures": "hole", "zero_phonon_line_eV": 6.23, "relaxation_energy_eV": 3.58, "mean_phonon_energy_meV": 60, "huang_rhys_factor": 59.3, "classical_barrier_to_nonradiative_capture_eV": 0.49, "emission_peak_if_radiative_eV": 2.64, "emission_width_at_300_K_eV": 1.21}}}, "DD-RSH-CAM": {"method": {"name": "DD-RSH-CAM supercell at one k-point, with the atoms relaxed from where r²SCAN left them after a search in PBEsol, and also from where the other hybrid did, and corrected for its size, with r²SCAN's changes of energy in a larger supercell of 152 atoms", "program": "Our DFT code, after the semilocal runs in VASP 6.6.1, with our own scripts for the search, the relaxations and the size correction", "known_error": "As it's run here, against 9 measured levels of interstitials (all in Si or Ge), this method was 0.23 eV off on average, or 20% of the gap (54% at worst), and mostly too high, where guessing mid-gap is 26% off. Any that it didn't find in the gap (2) count as at its edge. That missed our pass mark, since it lacked over a fifth of the levels. It gave no value for 1 more. The tests of the method as it's run here weren't blind: the calculation, and our rules for which values count, were refined after results on those cases had been seen, though nothing was fitted to them."}, "values": {"host_band_gap_eV": 15.53, "stable_charges": [2, 1, 0, -1, -2], "transition_levels": [{"charges": "+2/+1", "above_valence_band_eV": 2.18, "below_conduction_band_eV": 13.35}, {"charges": "+1/0", "above_valence_band_eV": 5.24, "below_conduction_band_eV": 10.29}, {"charges": "0/-1", "above_valence_band_eV": 9.52, "below_conduction_band_eV": 6.01}, {"charges": "-1/-2", "above_valence_band_eV": 9.7, "below_conduction_band_eV": 5.83}], "capture_of_a_carrier": {"charge_before": -1, "captures": "hole", "zero_phonon_line_eV": 9.52, "relaxation_energy_eV": 4.28, "mean_phonon_energy_meV": 62, "huang_rhys_factor": 68.6, "classical_barrier_to_nonradiative_capture_eV": 1.6, "emission_peak_if_radiative_eV": 5.23, "emission_width_at_300_K_eV": 1.33}}}}, "agreement": "The functionals r²SCAN, HSE06 and DD-RSH-CAM agree that this defect can turn positive (a donor level) or negative (an acceptor level), but not on its charges: in r²SCAN and HSE06 it is stable at a charge of +1, 0, −1 and −2; in DD-RSH-CAM at +2, +1, 0, −1 and −2. A level counts here however deep it is, and needn't dope the crystal. Of the levels that can be compared, (+1/0) differs most: r²SCAN, HSE06 and DD-RSH-CAM put it 19%, 19% and 34% of the way up their gaps, and differ by 15% of the gap. These results aren't independent: the hybrids start from r²SCAN's structures and spins, or from each other's, and try no other charge, and r²SCAN takes HSE06's band edges.", "formation_energy_from_the_elements_in_mid_gap": {"about": "The guest comes from its element at 0 K, and any atom that it replaces returns to its own, so no compound limits their chemical potentials. The Fermi level is in the middle of HSE06's gap, and each method has its own lowest charge there. The elements have r²SCAN's structures and magnetic orders in each method, but for weak moments and moves worth under 0.05 eV, and any change that r²SCAN found in a larger supercell is added in each. Unless it's noted otherwise, the r²SCAN and rev-vdW-DF2 values are VASP's, shifted by our DFT code's difference from it on single points in r²SCAN. The HSE06 value comes from the same code and supercells as its levels, with no dispersion forces. The rev-vdW-DF2 value comes from single points in VASP on r²SCAN's structures and spins, at each charge within 0.5 eV of the lowest in r²SCAN. HSE06's and rev-vdW-DF2's formation energies haven't been checked against measurements.", "r²SCAN": {"program": "VASP, shifted towards our DFT code", "charge": 0, "energy_eV": 3.03}, "HSE06": {"program": "our DFT code", "charge": 0, "energy_eV": 3.21, "by_charge_with_fermi_level_at_valence_band_top_eV": {"+1": 1.22, "0": 3.21, "−1": 9.44, "−2": 15.77}}, "rev-vdW-DF2": {"program": "VASP, shifted towards our DFT code", "charge": 0, "energy_eV": 2.88}, "agreement": {"on_the_sign": "they agree", "spread_eV": 0.33, "spread_as_percent_of_the_mean_size": 11}}, "explaining_quantities": {"about": "These are for the first supercell, and the charges that came out stable, except those whose energy is only an estimate. Each functional relaxes from the last one's structure, and stops once it's predicted to gain under 8 meV more (16 in r²SCAN, after its first step), so distances may be a few hundredths of an Å off its own minimum, or still the last one's. One k-point can split bonds that should be equal, by as much as 6% for a soft centre in a narrow gap, and so a splitting of that size doesn't show a real distortion. A guest's move off its site may be false too. Orbitals are Kohn–Sham ones at the supercell's one k-point, which misses the band edges, and count from that functional's own valence-band top with no correction for the cell's charge, so they aren't transition levels. The nearest atoms needn't all be bonded.", "host_band_edges_on_r²SCAN's_structure_with_the_mean_potentials_aligned": {"r²SCAN": {"valence_band_top_eV": 0.0, "conduction_band_bottom_eV": 9.08}, "HSE06": {"valence_band_top_eV": -1.18, "conduction_band_bottom_eV": 9.34}}, "host_static_permittivity_in_r²SCAN_principal_values": [4.7, 4.7, 5.0], "r²SCAN": {"moments_and_shares": "within VASP's atomic spheres", "by_charge": {"+1": {"nearest_atoms_Å": {"F": [1.34, 2.52], "Al": [2.07, 2.07]}, "largest_move_of_a_host_atom_Å": 1.44, "the_cell's_moment_μB": 1, "moment_on_the_guest_μB": 0.59, "highest_filled_orbital": {"eV": -0.08, "percent_on_the_guest": 0}, "lowest_empty_orbital": {"eV": 0.91, "percent_on_the_guest": 63}}, "0": {"nearest_atoms_Å": {"F": [1.43, 2.55], "Al": [1.87, 1.88]}, "largest_move_of_a_host_atom_Å": 1.46, "the_cell's_moment_μB": 0, "highest_filled_orbital": {"eV": 1.77, "percent_on_the_guest": 60}, "lowest_empty_orbital": {"eV": 6.55, "percent_on_the_guest": 52}}, "-1": {"nearest_atoms_Å": {"Al": [1.73, 1.73], "F": [1.95, 2.47]}, "largest_move_of_a_host_atom_Å": 1.77, "the_cell's_moment_μB": 1, "moment_on_the_guest_μB": 0.47, "highest_filled_orbital": {"eV": 3.67, "percent_on_the_guest": 48}, "lowest_empty_orbital": {"eV": 6.37, "percent_on_the_guest": 49}}, "-2": {"nearest_atoms_Å": {"Al": [1.69, 1.69], "F": [2.59, 2.6]}, "largest_move_of_a_host_atom_Å": 3.45, "the_cell's_moment_μB": 0, "highest_filled_orbital": {"eV": 3.8, "percent_on_the_guest": 89}, "lowest_empty_orbital": {"eV": 9.8, "percent_on_the_guest": 1}}}}, "HSE06": {"moments_and_shares": "Hirshfeld's and Voronoi's, in our DFT code", "by_charge": {"+1": {"nearest_atoms_Å": {"F": [1.29, 2.52], "Al": [2.1, 2.1]}, "largest_move_of_a_host_atom_Å": 1.44, "the_cell's_moment_μB": 1, "moment_on_the_guest_μB": 0.69, "highest_filled_orbital": {"eV": -0.09, "percent_on_the_guest": 0}, "lowest_empty_orbital": {"eV": 3.01, "percent_on_the_guest": 68}}, "0": {"nearest_atoms_Å": {"F": [1.4, 2.55], "Al": [1.88, 1.88]}, "largest_move_of_a_host_atom_Å": 1.44, "the_cell's_moment_μB": 0, "highest_filled_orbital": {"eV": 1.86, "percent_on_the_guest": 62}, "lowest_empty_orbital": {"eV": 9.23, "percent_on_the_guest": 49}}, "-1": {"nearest_atoms_Å": {"Al": [1.73, 1.73], "F": [1.91, 2.49]}, "largest_move_of_a_host_atom_Å": 1.75, "the_cell's_moment_μB": 1, "moment_on_the_guest_μB": 0.5, "highest_filled_orbital": {"eV": 3.68, "percent_on_the_guest": 52}, "lowest_empty_orbital": {"eV": 8.22, "percent_on_the_guest": 48}}, "-2": {"nearest_atoms_Å": {"Al": [1.68, 1.68], "F": [2.59, 2.6]}, "largest_move_of_a_host_atom_Å": 3.47, "the_cell's_moment_μB": 0, "highest_filled_orbital": {"eV": 3.92, "percent_on_the_guest": 85}, "lowest_empty_orbital": {"eV": 11.26, "percent_on_the_guest": 1}}}}, "DD-RSH-CAM": {"moments_and_shares": "Hirshfeld's and Voronoi's, in our DFT code", "by_charge": {"+2": {"nearest_atoms_Å": {"F": [1.2, 2.18, 2.18, 2.36]}, "largest_move_of_a_host_atom_Å": 1.14, "the_cell's_moment_μB": 2, "moment_on_the_guest_μB": 1.49, "highest_filled_orbital": {"eV": -0.18, "percent_on_the_guest": 0}, "lowest_empty_orbital": {"eV": 7.53, "percent_on_the_guest": 73}}, "+1": {"nearest_atoms_Å": {"F": [1.27, 2.46], "Al": [2.11, 2.11]}, "largest_move_of_a_host_atom_Å": 1.58, "the_cell's_moment_μB": 1, "moment_on_the_guest_μB": 0.8, "highest_filled_orbital": {"eV": -0.12, "percent_on_the_guest": 0}, "lowest_empty_orbital": {"eV": 9.14, "percent_on_the_guest": 76}}, "0": {"nearest_atoms_Å": {"F": [1.36, 2.51], "Al": [1.87, 1.87]}, "largest_move_of_a_host_atom_Å": 1.54, "the_cell's_moment_μB": 0, "highest_filled_orbital": {"eV": 2.25, "percent_on_the_guest": 66}, "lowest_empty_orbital": {"eV": 15.92, "percent_on_the_guest": 38}}, "-1": {"nearest_atoms_Å": {"Al": [1.73, 1.73], "F": [1.92, 2.48]}, "largest_move_of_a_host_atom_Å": 1.83, "the_cell's_moment_μB": 1, "moment_on_the_guest_μB": 0.55, "highest_filled_orbital": {"eV": 4.75, "percent_on_the_guest": 36}, "lowest_empty_orbital": {"eV": 14.03, "percent_on_the_guest": 49}}, "-2": {"nearest_atoms_Å": {"Al": [1.66, 1.66], "F": [2.56, 2.57]}, "largest_move_of_a_host_atom_Å": 3.6, "the_cell's_moment_μB": 0, "highest_filled_orbital": {"eV": 4.68, "percent_on_the_guest": 86}, "lowest_empty_orbital": {"eV": 16.24, "percent_on_the_guest": 1}}}}}, "structure": {"host": {"relaxed_in": "r²SCAN", "relaxed_by": "our DFT code", "cell": {"a": 4.884, "c": 12.484}, "sites": [["Al", "6b", 0, 0, 0], ["F", "18e", 0.4135, 0, 0.25]], "starting_structure": "a measured one from the Crystallography Open Database"}, "defect_in_r²SCAN": {"supercell_vectors_Å": [[-4.884, -8.459, 0.0], [-9.768, 0.0, 0.0], [-4.884, -2.82, -8.323]], "the_16_nearest_atoms_from_the_guest_by_charge_Å": {"+1": [["F", -1.34, 0.0, 0.0], ["Al", 0.58, 1.6, 1.19], ["Al", 0.58, -1.6, -1.19], ["F", -0.5, -2.47, -0.05], ["F", -0.5, 2.47, 0.05], ["F", 1.89, -1.73, 0.02], ["F", 1.89, 1.73, -0.01], ["F", -0.84, 1.12, 2.15], ["F", -0.84, -1.12, -2.16], ["F", 1.53, -0.36, -2.04], ["F", 1.53, 0.36, 2.04], ["F", -1.46, 1.39, -2.05], ["F", -1.46, -1.39, 2.05], ["F", -2.97, -1.8, 0.02], ["F", -2.97, 1.8, -0.02], ["Al", -1.94, -2.84, 1.06]], "0": [["F", -1.43, 0.0, -0.01], ["Al", 0.46, -1.46, -1.09], ["Al", 0.46, 1.47, 1.07], ["F", 1.87, -1.73, 0.0], ["F", 1.86, 1.75, -0.02], ["F", -0.58, -2.5, -0.04], ["F", 1.48, 0.37, 2.07], ["F", 1.49, -0.35, -2.08], ["F", -0.59, 2.52, 0.03], ["F", -0.94, 1.12, 2.15], ["F", -0.92, -1.11, -2.18], ["F", -1.55, -1.42, 2.1], ["F", -1.55, 1.44, -2.11], ["F", -3.06, -1.81, 0.03], ["F", -3.06, 1.83, -0.03], ["Al", -1.99, -2.83, 1.04]], "-1": [["Al", 0.22, 1.38, 1.02], ["Al", 0.22, -1.39, -1.02], ["F", -1.95, 0.0, 0.01], ["F", 1.7, 1.8, 0.04], ["F", 1.7, -1.81, -0.04], ["F", 1.27, -0.39, -2.14], ["F", 1.27, 0.39, 2.15], ["F", -0.78, -2.53, -0.01], ["F", -0.79, 2.53, 0.03], ["F", -1.16, -1.13, -2.17], ["F", -1.16, 1.12, 2.17], ["F", -1.78, 1.45, -2.13], ["F", -1.78, -1.46, 2.14], ["F", 0.65, 2.83, 2.07], ["F", 0.65, -2.83, -2.07], ["Al", -2.19, 2.81, -1.03]], "-2": [["Al", 0.48, 1.31, 0.96], ["Al", 0.48, -1.31, -0.96], ["F", -0.95, 1.13, 2.13], ["F", -0.96, -1.15, -2.13], ["F", -0.4, 2.6, -0.03], ["F", 2.0, -1.71, 0.01], ["F", -0.41, -2.61, 0.03], ["F", 1.53, -0.35, -2.14], ["F", 2.02, 1.73, 0.02], ["F", 1.53, 0.35, 2.15], ["F", -1.7, 1.34, -1.94], ["F", -1.55, -1.42, 2.05], ["F", -3.32, 0.18, -0.2], ["F", -2.86, -2.03, -0.15], ["Al", -1.88, 2.86, -1.0], ["Al", -1.87, -2.87, 1.02]]}}}, "notes": {"on all the methods": ["Charges from +2 to −2 were calculated, in a supercell of 64 atoms whose images lie 9.8 Å apart. There, at one mean-value k-point, away from Γ, VASP relaxed 94 defect structures with PBEsol, and then, with r²SCAN, the best at each charge that the defect held. A relaxation stops, often at its first step in the second functional, once it is predicted to gain under 4 meV more in the first or 8 meV in the second (16 after its first step), and that gain is counted. One that runs out of steps may have up to 50 meV left. The size correction (after Kumagai and Oba) uses a static permittivity of 4.7 to 5.0 by axis. Of the structures in PBEsol, 60 began from random places, at charges of +2, +1, 0, −1 and −2, and 14 of these came to no usable end. Where PBEsol left other forms near the best there, the lowest few were relaxed in r²SCAN too. Last, eleven in PBEsol began from the best structure of a nearby charge, which led to a lower state at a charge of −2. That stage, with its finds carried to nearby charges, lowered the first supercell's own state by 0.26 eV at −2.", "At a charge of 0 and −2 at least one starting structure didn't settle, or moved atoms too far out for this cell, and is left out.", "Only its likeliest places and some random ones were calculated, so a lower one may have been missed.", "A guest that takes a host atom's site, and leaves that atom between the others, can count as this defect too, but the search often misses such forms. The values aren't compared with those of the two as separate defects, which may cost less.", "Only the nearest neighbours are listed, so longer bonds may be left out.", "Every value leaves out spin–orbit coupling, which in r²SCAN hardly changes the host's gap.", "The host was relaxed with its symmetry kept. On a coarser k-mesh that both codes took, VASP's gap with the supercell's PAW files differs from our DFT code's in HSE06 by −0.041 eV (−0.4%), and in DD-RSH-CAM by −0.172 eV (−1.1%). The conduction-band bottom is set by our DFT code's gap, so depths below it from VASP's cells would change by as much against VASP's own.", "DD-RSH-CAM's share of exact exchange comes from the electronic permittivity in r²SCAN, and wasn't made self-consistent. Fitted to the screening in the random-phase approximation on r²SCAN's bands, its inverse range is 1.55 Å⁻¹.", "The search can still miss a lower structure. In 91 settled defects of a random sample, twelve further random starting structures at each charge that they held lowered the least energy at some Fermi level by over 0.1 eV in 11, in r²SCAN's first supercell. The median of those falls was 0.4 eV (17% of the gap), and the largest 1.9 eV. Counting unstable charges too, 27 of 424 states fell by over 0.1 eV. This record's values include no such further random structures.", "At a charge of −2, the search's last stage replaced its earlier state, for a gain of under 0.5 eV. That earlier state could still be the lower in a larger supercell or a hybrid.", "To scale any error here, 0.1 eV is 0.95% of this crystal's gap in HSE06. The tests and other runs of ours that the methods' notes cite mostly used earlier builds of the programs."], "on r²SCAN": ["Aligned by the mean electrostatic potential, HSE06's valence-band top lies 1.18 eV below r²SCAN's, and its conduction-band bottom 0.26 eV above r²SCAN's, whose gap is 9.08 eV with the supercell's settings. Unless it is said below, a deep level stays put while those edges move, so its depth changes by that edge's shift.", "With r²SCAN, VASP also relaxed the states that are stable or nearly so in a larger supercell, of 152 atoms whose images lie 12.5 Å apart, and corrected them likewise. That changed their energies by −0.01 eV at +1, −0.02 eV at 0, −0.08 eV at −1 and +0.05 eV at −2. One more state was run in that cell, but at a charge of +2, not every run there finished and came to rest, so its energy is less sure. The results include those changes, while the structures and the relaxation that follows a capture are the first cell's. Any other charge takes the change of the nearest one that was repeated. Counting from the valence-band top, the first cell alone gave (+1/0) at 1.97 eV; (0/−1) at 6.08 eV; (−1/−2) at 6.46 eV. A still larger cell might move (−1/−2) by up to as much again, either way.", "At a charge of −2, it has 2 Al at 1.69 Å, and one F atom has moved 3.4 Å away from it. At a charge of −1, with one unpaired electron and 96% of the atoms' spin on one O and one F, it has 2 Al at 1.73 Å and 1 F at 1.95 Å, and one F atom has moved 1.8 Å away from it. At a charge of 0, it has 1 F at 1.43 Å, and one F atom has moved 1.5 Å away from it. At a charge of +1, with one unpaired electron and 66% of the atoms' spin on one O, it has 1 F at 1.34 Å, and one F atom has moved 1.4 Å away from it.", "From its element at 0 K, whatever else that would form, it costs 1.10 eV less.", "At a charge of −1 the defect can capture a hole from the valence-band top, which frees 6.02 eV. The atoms then move, by 2.2 amu^½ Å in mass-weighted distance, and give 3.04 eV to phonons, so the emission peaks at 2.98 eV. Of that relaxation, 0.67 eV is the correction for the cell's size, mostly for the ions' polarisation beyond it. The motion and its forces are only those within the cell. By the forces that set off that motion, the phonons' mean energy is 54 meV, and so the Huang–Rhys factor is 56. That makes the band 0.96 eV wide at half its height in the cold, and 1.08 eV at 300 K. The two states' parabolas cross 0.73 eV up, which is the classical barrier to capture without light. Any error in HSE06's gap passes into these energies. Stiff modes rule the phonons' mean energy, so the Huang–Rhys factor is a lower bound. The hole is taken from its band's edge, though by this method it first traps itself in this crystal, by 1.62 eV, which would lower the zero-phonon line by as much. In our tests of an earlier version of this method in GaN, emission peaks were 0.15 to 0.9 eV too low, or 4 to 26% of its gap.", "O₂ is taken as no richer than at 1000 K and 1 bar, and all else is at 0 K. With the Fermi level less than 2.15 eV below the conduction-band bottom its energy is below zero, so it would form until it had pushed the Fermi level back.", "The size correction reaches 1.9 eV in the first supercell, so the energy at a charge of +2 is less sure. HSE06 often makes so wide a gap too narrow, by a few tenths of an eV or, in the widest, by over 2 eV, so levels may lie further from one edge or both than is given, and one just inside the true gap may be missed. The edges' error also passes into the formation energies of charged states, and of those with a shallow or localised carrier.", "The chemical potentials rest on energies at 0 K in r²SCAN, by our DFT code, of the elements, the host and any competing phases, each relaxed within its symmetry and searched for lower magnetic states in small cells. Those phases were picked from lists of known and predicted crystals by earlier calculations and learned potentials' estimates, so one may have been missed. Unmeasured cells that seem to be only the host with a little of the guest weren't counted.", "At a charge of −1 and −2 it has in effect taken one F's site in the first supercell, so the atom without a site is the host's."], "on HSE06": ["Our DFT code then relaxed the perfect cell and seven of the defect's structures in HSE06, on the same lattice. The perfect cell's atoms moved by up to 0.01 Å, which gained 0.02 eV, and the defect's structures were given the same moves beforehand. The valence-band top and the gap of 10.54 eV are HSE06's by our DFT code for the crystal's own cell, whose atoms were relaxed likewise, but on a k-mesh and with its symmetry kept. That widened the gap by 0.03 eV.", "At each structure's end our DFT code searched for a lower electronic state, with the net spin free. The atoms were held in that search, so it can miss a state that is lower only once they have moved. For the states that count it found none more than 0.03 eV lower.", "At a charge of +2 the defect was also relaxed from the structure and spin that it has in DD-RSH-CAM, which gave the state that counts, whose gain on relaxing is from there. At a charge of −2 the defect was also relaxed from the structure and spin that it has in DD-RSH-CAM, which gave no clearly lower state that it holds tightly.", "With r²SCAN, VASP also relaxed the states that are stable or nearly so in a larger supercell, of 152 atoms whose images lie 12.5 Å apart, and corrected them likewise. That changed their energies by −0.01 eV at +1, −0.02 eV at 0, −0.08 eV at −1 and +0.05 eV at −2. One more state was run in that cell, but at a charge of +2, not every run there finished and came to rest, so its energy is less sure. HSE06 wasn't run in that cell, and its energies at those charges are given the same changes. A still larger cell might move a level by up to as much again, either way. Any other charge takes the change of the nearest one that was repeated.", "As the Fermi level rises through the gap, the defect's charge goes from +1 to 0, then −1, then −2. (+1/0) lies 1.99 eV above the valence-band top and 8.56 eV below the conduction-band bottom. (0/−1) lies 6.23 eV above the valence-band top and 4.32 eV below the conduction-band bottom. (−1/−2) lies 6.34 eV above the valence-band top and 4.21 eV below the conduction-band bottom.", "Counting from the valence-band top, the study from r²SCAN's energies, in HSE06's gap of 10.52 eV on r²SCAN's structure, has (+1/0) at 1.97 eV; (0/−1) at 6.02 eV; (−1/−2) at 6.58 eV.", "At a charge of −2, it has 2 Al at 1.68 Å, and one F atom has moved 3.5 Å away from it. At a charge of −1, with one unpaired electron and 93% of the atoms' spin on one O and one F, it has 2 Al at 1.73 Å and 1 F at 1.91 Å, and one F atom has moved 1.8 Å away from it. At a charge of 0, it has 1 F at 1.40 Å, and one F atom has moved 1.4 Å away from it. At a charge of +1, with one unpaired electron and 70% of the atoms' spin on one O, it has 1 F at 1.29 Å, and one F atom has moved 1.4 Å away from it.", "The defect's own relaxation in HSE06 gained 1.68 eV at +2, 0.05 eV at +1, 0.01 eV at 0, 0.01 eV at −1 and 0.01 eV at −2.", "At a charge of −1 the defect can capture a hole from the valence-band top, which frees 6.23 eV. The atoms then move, by 2.2 amu^½ Å in mass-weighted distance, and give 3.58 eV to phonons, so the emission peaks at 2.64 eV. Of that relaxation, 0.68 eV is the correction for the cell's size, mostly for the ions' polarisation beyond it. The motion and its forces are only those within the cell. By the forces that set off that motion, the phonons' mean energy is 60 meV, and so the Huang–Rhys factor is 59. That makes the band 1.10 eV wide at half its height in the cold, and 1.21 eV at 300 K. The two states' parabolas cross 0.49 eV up, which is the classical barrier to capture without light. Any error in HSE06's gap passes into these energies. Stiff modes rule the phonons' mean energy, so the Huang–Rhys factor is a lower bound. This hybrid's light, as it's calculated here, wasn't checked against measurement.", "The charge −1 is stable by only 0.05 eV, which is within this method's error, so it may not be stable at all. HSE06 often makes so wide a gap too narrow, by a few tenths of an eV or, in the widest, by over 2 eV, so levels may lie further from one edge or both than is given, and one just inside the true gap may be missed.", "The search can miss holes that are trapped on separate anions, and the hybrid was given a further start for them only where its notes say so, on one choice of atoms. So a state with several holes may lie lower than any here, by some tenths of an eV or more, which would move or add levels on the valence band's side.", "At a charge of −1 and −2 it has in effect taken one F's site in the first supercell, so the atom without a site is the host's."], "on DD-RSH-CAM": ["Our DFT code then relaxed the perfect cell and six of the defect's structures in DD-RSH-CAM, on the same lattice. The perfect cell's atoms moved by up to 0.14 Å, which gained 0.98 eV, and the defect's structures were given the same moves beforehand. The valence-band top and the gap of 15.53 eV are DD-RSH-CAM's by our DFT code for the crystal's own cell, whose atoms were relaxed likewise, but on a k-mesh and with its symmetry kept. That widened the gap by 0.12 eV. DD-RSH-CAM's share of exact exchange falls from 100% at short range to 51% at long range, which is the inverse of the crystal's electronic permittivity, and is half way between at 0.3 Å.", "At each structure's end our DFT code searched for a lower electronic state, with the net spin free. The atoms were held in that search, so it can miss a state that is lower only once they have moved. For the states that count it found none more than 0.03 eV lower.", "At a charge of −2 the defect was also relaxed from the structure and spin that it has in HSE06, which gave no clearly lower state that it holds tightly.", "With r²SCAN, VASP also relaxed the states that are stable or nearly so in a larger supercell, of 152 atoms whose images lie 12.5 Å apart, and corrected them likewise. That changed their energies by −0.01 eV at +1, −0.02 eV at 0, −0.08 eV at −1 and +0.05 eV at −2. One more state was run in that cell, but at a charge of +2, not every run there finished and came to rest, so its energy is less sure. DD-RSH-CAM wasn't run in that cell, and its energies at those charges are given the same changes. A still larger cell might move a level by up to as much again, either way. Any other charge takes the change of the nearest one that was repeated.", "As the Fermi level rises through the gap, the defect's charge goes from +2 to +1, then 0, then −1, then −2. (+2/+1) lies 2.18 eV above the valence-band top and 13.35 eV below the conduction-band bottom. (+1/0) lies 5.24 eV above the valence-band top and 10.29 eV below the conduction-band bottom. (0/−1) lies 9.52 eV above the valence-band top and 6.01 eV below the conduction-band bottom. (−1/−2) lies 9.70 eV above the valence-band top and 5.83 eV below the conduction-band bottom.", "Counting from the valence-band top, the study from r²SCAN's energies, in HSE06's gap of 10.5 eV, has (+1/0) at 1.97 eV; (0/−1) at 6.02 eV; (−1/−2) at 6.58 eV. That puts (+1/0) 8.55 eV, (0/−1) 4.49 eV and (−1/−2) 3.93 eV below HSE06's conduction-band bottom.", "At a charge of −2, it has 2 Al at 1.66 Å, and one F atom has moved 3.6 Å away from it. At a charge of −1, with one unpaired electron and 95% of the atoms' spin on one O and one F, it has 2 Al at 1.73 Å and 1 F at 1.92 Å, and one F atom has moved 1.8 Å away from it. At a charge of 0, it has 1 F at 1.36 Å, and one F atom has moved 1.5 Å away from it. At a charge of +1, with one unpaired electron and 80% of the atoms' spin on one O, it has 1 F at 1.27 Å, and one F atom has moved 1.6 Å away from it. At a charge of +2, with two unpaired electrons and 74% of the atoms' spin on one O, it has 1 F at 1.20 Å, and one F atom has moved 1.1 Å towards it.", "The defect's own relaxation in DD-RSH-CAM gained 1.24 eV at +2, 0.22 eV at +1, 0.18 eV at 0, 0.14 eV at −1 and 0.33 eV at −2.", "At a charge of −1 the defect can capture a hole from the valence-band top, which frees 9.52 eV. The atoms then move, by 2.3 amu^½ Å in mass-weighted distance, and give 4.28 eV to phonons, so the emission peaks at 5.23 eV. Of that relaxation, 0.70 eV is the correction for the cell's size, mostly for the ions' polarisation beyond it. The motion and its forces are only those within the cell. By the forces that set off that motion, the phonons' mean energy is 62 meV, and so the Huang–Rhys factor is 69. That makes the band 1.22 eV wide at half its height in the cold, and 1.33 eV at 300 K. The two states' parabolas cross 1.6 eV up, which is the classical barrier to capture without light. Any error in DD-RSH-CAM's gap passes into these energies. Stiff modes rule the phonons' mean energy, so the Huang–Rhys factor is a lower bound. This hybrid's light, as it's calculated here, wasn't checked against measurement.", "The charge −1 is stable by only 0.09 eV, which is within this method's error, so it may not be stable at all. In the study in r²SCAN, the last hole at a charge of +2 is bound hardly more deeply, if at all, than one that traps itself in the perfect crystal, which gains 1.62 eV with its self-interaction avoided. So it may belong or pass to the host, and that charge may not be stable. In our tests on seven alkali halides, DD-RSH-CAM's gap was within 0.45 eV of the measured one in five, and 0.8 and 1.3 eV too wide in the two fluorides. So this gap may be too wide, and levels may lie nearer one edge or both than is given.", "The search can miss holes that are trapped on separate anions, and the hybrid was given a further start for them only where its notes say so, on one choice of atoms. So a state with several holes may lie lower than any here, by some tenths of an eV or more, which would move or add levels on the valence band's side.", "At a charge of +1, 0, −1 and −2 it has in effect taken one F's site in the first supercell, so the atom without a site is the host's."]}, "run_times": ["HSE06 single point, with a search for lower states, in our DFT code, 2 runs (64 to 65 atoms): 68 to 109 s each on 8 vCPUs (AMD EPYC).", "HSE06 relaxation, with a search for lower states, in our DFT code, 8 runs (64 to 65 atoms): 100 to 589 s each on 8 vCPUs (AMD EPYC, Intel Xeon).", "HSE06 band edges of the host in our DFT code (8 atoms): 6 s on 16 vCPUs (AMD EPYC).", "HSE06 relaxation of the host's own cell in our DFT code (8 atoms): 19 s on 8 vCPUs (AMD EPYC).", "HSE06 band edges of the host in our DFT code (8 atoms): 10 s on 8 vCPUs (AMD EPYC).", "DD-RSH-CAM single point, with a search for lower states, in our DFT code, 2 runs (64 to 65 atoms): 163 to 190 s each on 8 vCPUs (AMD EPYC).", "DD-RSH-CAM relaxation, with a search for lower states, in our DFT code, 7 runs (64 to 65 atoms): 182 to 1,344 s each on 8 vCPUs (AMD EPYC, Intel Xeon).", "DD-RSH-CAM band edges of the host in our DFT code (8 atoms): 11 s on 16 vCPUs (AMD EPYC).", "DD-RSH-CAM relaxation of the host's own cell in our DFT code (8 atoms): 32 s on 8 vCPUs (AMD EPYC).", "DD-RSH-CAM band edges of the host in our DFT code (8 atoms): 18 s on 8 vCPUs (AMD EPYC).", "HSE06 single point of a reference in our DFT code (2 atoms): 10 s on 8 vCPUs (AMD EPYC).", "r²SCAN single point, with a search for lower states, in our DFT code, 5 runs (64 to 65 atoms): 21 to 57 s each on 8 vCPUs (AMD EPYC, Intel Xeon).", "r²SCAN single point of a reference in our DFT code (2 atoms): 12 s on 8 vCPUs (AMD EPYC).", "G₀W₀ of the host in our DFT code (8 atoms): 5 s on 16 vCPUs (AMD EPYC).", "G₀W₀ of a doped supercell in our DFT code, 2 runs (65 atoms): 25 to 37 s each on 16 vCPUs (Intel Xeon)."]}